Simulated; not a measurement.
{"formula": "CaNi2Al9", "space_group": "I4_1/amd", "property": "relaxed structure and formation energy", "method": {"name": "r²SCAN", "program": "dft", "known_error": "On alloys and other crystals with few anions or none in our tests, it missed measured formation enthalpies by 0.05 eV per atom and volumes by 1.5% on average. Its competing phases and elements may have used any of our builds. Put on one zero, their energies agreed within 0.13 meV per atom in nine of ten, but about one magnetic run in fifty ended in another state."}, "notes": ["A learned potential took the relaxation's first steps, and DFT finished it. No distortion of lower symmetry was looked for, except any that an order of spins or orbitals brings, so the crystal may be unstable against one.", "The hull is built from a list of measured and predicted phases of these elements, in the same method. Most of those were relaxed by a learned potential and then loosely by DFT, which in a few left the potential's cell as it was.", "In our tests the cohesive energies of 22 transition metals missed by 0.4 eV per atom on average, and a compound carries its elements' errors in proportion.", "The states at the Fermi level are averaged over about 0.1 eV.", "A label such as Al1 counts that element's sites, in the structure's order.", "The formation energy is relative to fcc Ca, ferromagnetic fcc Ni and fcc Al."], "caution": "Some of these results are doubtful; see the notes after them.", "structure": {"origin_choice": 2, "cell": {"a": 10.607, "c": 6.811}, "sites": [["Ca", "4a", 0, 0.75, 0.125], ["Ni", "8d", 0, 0, 0.5], ["Al", "4b", 0, 0.25, 0.375], ["Al", "32i", 0.1223, 0.053, 0.1878]], "relaxed_in": "r²SCAN", "before_relaxation": {"source": "a calculated one from the Alexandria database", "space_group": "I4_1/amd", "origin_choice": 2, "cell": {"a": 10.719, "c": 6.826}, "sites": [["Ca", "4a", 0, 0.75, 0.125], ["Ni", "8d", 0, 0, 0.5], ["Al", "4b", 0, 0.25, 0.375], ["Al", "32i", 0.1217, 0.0539, 0.186]]}}, "values": {"formation_energy_eV_per_atom": -0.339, "energy_above_hull_meV_per_atom": 33, "cohesive_energy_eV_per_atom": 3.98, "band_gap_eV": 0.0, "states_at_fermi_level_per_eV_per_atom": 0.32, "unenhanced_sommerfeld_coefficient_mJ_per_K2_per_mol_of_atoms": 0.75, "density_g_per_cm3": 3.47, "volume_Å3_per_atom": 15.97, "magnetic_order": "none", "dimensions_of_bonding": 3, "is_polar": false, "nearest_neighbours_Å": {"Ni–Al": 2.53, "Al–Al": 2.59, "Ca–Al": 3.25}, "neighbours": {"Ca": "18 Al (8 at 3.25, 2 at 3.41 and 8 at 3.49 Å)", "Ni": "10 Al (4 at 2.53, 4 at 2.55 and 2 at 2.79 Å)", "Al1": "8 Al at 2.77 Å, 4 Ni at 2.79 Å and 2 Ca at 3.41 Å", "Al2": "2 Ni at 2.53 and 2.55 Å, 8 Al at 2.59 to 2.84 Å and 2 Ca at 3.25 and 3.49 Å"}, "shortest_distances_of_other_pairs_Å": {"Ca–Ni": 3.68}, "lowest_mixture_of_other_formulas": [{"formula": "CaNi2Al8", "space_group": "Pbam", "share_of_atoms": 0.917, "formation_energy_eV_per_atom": -0.405, "structure_is_from": "the Materials Project"}, {"formula": "Al", "share_of_atoms": 0.083}], "energy_above_that_mixture_meV_per_atom": 33}, "notes_on_the_results": {"notes": ["Another structure of this formula, one built by analogy with a form of CaCo₂Al₉, in space group P6/mmm, lies 24 meV per atom below the crystal. That structure has a formation energy of −0.363 eV per atom and 17.2 Å³ per atom, and is listed with 12 atoms in its primitive cell. On its own mesh of k-points, that structure's gap is zero in r²SCAN.", "No lower state came from starting with parallel or opposed spins."]}, "run_times": {"relaxation_and_ground_state": ["The learned potential PET-OMat, first guess at the structure, which DFT may not use (24 atoms): 6 s on 4 vCPUs (Intel Xeon).", "r²SCAN single point, 2 runs (24 atoms): 15 s (96 k-points, light settings) and 42 s (32 k-points, spin-polarised) on 4 vCPUs (Intel Xeon).", "r²SCAN single point, 10 runs: from 9 s (24 atoms, 256 k-points) to 2.1 min (48 atoms, 108 k-points, spin-polarised, light settings) on 16 vCPUs, summing to 4.7 min.", "r²SCAN relaxation, 2 runs (24 atoms, 5 steps): 7 s (96 k-points) and 16 s (256 k-points) on 16 vCPUs.", "r²SCAN single point with band energies (24 atoms, 160 k-points, bands at 81 k-points): 20 s on 16 vCPUs (Intel Xeon).", "Together these used 91 vCPU-minutes."]}}